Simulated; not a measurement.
{"formula": "NbWMo2", "space_group": "F-43m", "property": "relaxed structure and formation energy", "method": {"name": "r²SCAN", "program": "dft", "known_error": "On alloys and other crystals with few anions or none in our tests, it missed measured formation enthalpies by 0.05 eV per atom and volumes by 1.5% on average. Its competing phases and elements may have used any of our builds. Put on one zero, their energies agreed within 0.13 meV per atom in nine of ten, but about one magnetic run in fifty ended in another state."}, "notes": ["A learned potential took the relaxation's first steps, and DFT finished it. No distortion of lower symmetry was looked for, except any that an order of spins or orbitals brings, so the crystal may be unstable against one.", "The values with spin–orbit coupling rest on a further run, with no atom moved. All the others leave it out.", "The hull is built from a list of measured and predicted phases of these elements, in the same method. Most of those were relaxed by a learned potential and then loosely by DFT, which in a few left the potential's cell as it was.", "In our tests the cohesive energies of 22 transition metals missed by 0.4 eV per atom on average, and a compound carries its elements' errors in proportion.", "The states at the Fermi level are averaged over about 0.1 eV.", "A label such as Mo1 counts that element's sites, in the structure's order.", "The formation energy is relative to bcc Nb, bcc W and bcc Mo."], "caution": "Some of these results are doubtful; see the notes after them.", "values": {"formation_energy_eV_per_atom": -0.066, "energy_above_hull_meV_per_atom": 41, "cohesive_energy_eV_per_atom": 6.48, "band_gap_eV": 0.0, "states_at_fermi_level_per_eV_per_atom": 0.47, "unenhanced_sommerfeld_coefficient_mJ_per_K2_per_mol_of_atoms": 1.12, "density_g_per_cm3": 12.01, "volume_Å3_per_atom": 16.2, "magnetic_order": "none", "formation_energy_with_spin_orbit_eV_per_atom": -0.059, "band_gap_with_spin_orbit_eV": 0.0, "states_at_fermi_level_with_spin_orbit_per_eV_per_atom": 0.47, "dimensions_of_bonding": 3, "is_polar": false, "nearest_neighbours_Å": {"Nb–Mo": 2.76, "Nb–W": 2.76, "W–Mo": 2.76}, "neighbours": {"Nb": "4 W at 2.76 Å and 10 Mo (4 at 2.76 and 6 at 3.19 Å)", "W": "4 Nb at 2.76 Å and 10 Mo (4 at 2.76 and 6 at 3.19 Å)", "Mo1": "4 W at 2.76 Å, 4 Mo at 2.76 Å and 6 Nb at 3.19 Å", "Mo2": "4 Nb at 2.76 Å, 4 Mo at 2.76 Å and 6 W at 3.19 Å"}, "lowest_mixture_of_other_formulas": [{"formula": "Nb2W3Mo4", "space_group": "P-3m1", "share_of_atoms": 0.75, "formation_energy_eV_per_atom": -0.096, "structure_is_from": "Alexandria"}, {"formula": "NbMo2", "space_group": "I4/mmm", "share_of_atoms": 0.25, "formation_energy_eV_per_atom": -0.114, "structure_is_from": "OQMD"}], "energy_above_that_mixture_meV_per_atom": 34}, "structure": {"cell": {"a": 6.375}, "sites": [["Nb", "4a", 0, 0, 0], ["W", "4c", 0.25, 0.25, 0.25], ["Mo", "4b", 0.5, 0.5, 0.5], ["Mo", "4d", 0.75, 0.75, 0.75]], "relaxed_in": "r²SCAN", "before_relaxation": {"source": "a calculated one from the Open Quantum Materials Database", "space_group": "F-43m", "cell": {"a": 6.399}, "sites": [["Nb", "4a", 0, 0, 0], ["W", "4c", 0.25, 0.25, 0.25], ["Mo", "4b", 0.5, 0.5, 0.5], ["Mo", "4d", 0.75, 0.75, 0.75]]}}, "notes_on_the_results": {"notes": ["The crystal lies 41 meV per atom above another structure of this formula, one from OQMD in space group Fm-3m. That structure has a formation energy of −0.107 eV per atom and 16.2 Å³ per atom, and is listed with 4 atoms in its primitive cell. On its own mesh of k-points, that structure's gap is zero in r²SCAN.", "No lower state came from starting with parallel or opposed spins."]}, "run_times": {"relaxation_and_ground_state": ["The learned potential PET-MAD, first guess at the structure, which DFT may not use (4 atoms): 19 s on 4 vCPUs (Intel Xeon).", "r²SCAN single point, 14 runs: from 5 s (4 atoms, 8×8×8 k-mesh, light settings) to 24 s (8 atoms, 256 k-points, spin-polarised, light settings) on 4 vCPUs (Intel Xeon), summing to 2.4 min.", "r²SCAN relaxation, 2 runs (4 atoms): 10 s (8×8×8 k-mesh, 5 steps) and 17 s (15×15×15 k-mesh, 4 steps) on 4 vCPUs (Intel Xeon).", "r²SCAN single point with band energies (4 atoms, 9×9×9 k-mesh, bands at 132 k-points): 14 s on 4 vCPUs (Intel Xeon).", "r²SCAN single point with density of states (4 atoms, 13×13×13 k-mesh): 16 s on 4 vCPUs (Intel Xeon).", "r²SCAN+SOC single point with density of states (4 atoms, 13×13×13 k-mesh): 10 s on 16 vCPUs (Intel Xeon).", "Together these used 17 vCPU-minutes."]}}